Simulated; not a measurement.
{"formula": "YMg2Ni9", "space_group": "R-3m", "property": "surface energy and work function", "of": {"face": "(1 0 -1 1)", "termination": "half a plane of Y, with Ni at 0.33 Å beneath it as cut"}, "method": {"name": "r²SCAN on a slab", "program": "dft", "known_error": "In our r²SCAN tests on four faces of Fe and Ni, work functions were 0.25 to 1.0 eV too low, and Fe's mean surface energy matched measurement; other magnets' are untested."}, "notes": ["The slab was started in the crystal's magnetic order, and no other was tried at the face.", "The surface stress is rough: in our test on one face of a metal, it went from 0.8 to 1.9 N/m with the mesh and the thickness.", "The moments are sizes, for each element's outermost atoms, however deep those lie. Each is within a sphere whose radius is about 0.4 of its atom's shortest bond, so a change in that bond at the face changes the value by that alone.", "The cut leaves half of one plane on each side, and a face that ends in a whole plane can have very different values.", "The cut breaks 23.6 Y–Ni (2.78 to 3.11 Å), 21.0 Mg–Ni (2.78 to 2.83 Å), 18.4 Ni–Ni (2.39 to 2.78 Å), 5.3 Mg–Mg (2.97 Å) and 2.6 Y–Mg (3.37 Å) bonds per nm², for the two new faces together.", "The slab is bare and stoichiometric. A learned potential (PET-OMat) chose its cut and starting positions, from which r²SCAN relaxed it. A reconstruction may have been missed, and no other thickness was tried."], "caution": "The crystal's structure or ground state is in some doubt; see the notes after the results.", "values": {"surface_energy_J_per_m2": 1.96, "work_function_eV": 3.47, "tensile_surface_stress_averaged_over_directions_N_per_m": 1.5, "outer_atoms_move_out_from_slab_middle_A": {"Y": -0.18}, "moment_within_spheres_of_topmost_atoms_μB": {"Ni": {"least": 0.36, "greatest": 0.73}}, "their_moment_within_spheres_in_the_crystal_μB": {"Ni": 0.45}}, "structure": {"cell": {"a": 4.809, "c": 23.393}, "sites": [["Y", "3a", 0, 0, 0], ["Mg", "6c", 0, 0, 0.144], ["Ni", "3b", 0, 0, 0.5], ["Ni", "6c", 0, 0, 0.3337], ["Ni", "18h", 0.1654, 0.8346, 0.2492]], "relaxed_in": "r²SCAN", "starting_structure": "a calculated one from the Materials Cloud three-dimensional crystals database, as copied in the data set Massive Atomic Diversity", "slab": {"atoms": 72, "thickness_A": 12.3, "surface_cell": {"a": 4.81, "b": 15.84, "gamma": 90.0}}}, "ground_state": {"method": "r²SCAN", "program": "dft", "energy_above_hull_meV_per_atom": 0, "magnetic_order": "ferromagnetic"}, "notes_on_the_results": {"notes": ["Another cut of this face gives 1.96 J/m², as the mean of its two sides.", "The remaining notes are on the crystal's structure and ground state.", "DFT often gives a metal weak moments that the real one lacks, so this one's may not be real."]}, "run_times": {"this_property": ["The learned potential PET-OMat, first guess at the structure, which DFT may not use (12 atoms): 13 s on 4 vCPUs (AMD EPYC).", "The learned potential PET-OMat, screening and relaxations of candidate slabs, 3 runs (at most 96 atoms): from 52 s (1 face) to 3.0 min (12 faces) on 16 vCPUs (AMD EPYC), summing to 6.0 min.", "r²SCAN relaxation in a fixed cell, 5 runs (spin-polarised, cell with vacuum): from 58 s (24 atoms, 64 k-points, 4 steps) to 5.5 min (72 atoms, 24 k-points, 5 steps) on 16 vCPUs, summing to 14 min.", "r²SCAN single point, 10 runs (spin-polarised): from 56 s (24 atoms, 144 k-points, cell with vacuum) to 11 min (72 atoms, 48 k-points, cell with vacuum) on 16 vCPUs (Intel Xeon), summing to 44 min.", "Together these used 17 vCPU-hours.", "These runs were for 5 cuts of its faces together."]}}